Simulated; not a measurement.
{"material": "Rh₂Sn on GaN(0001)", "family": "contacts to nitride semiconductors", "design": {"semiconductor": "GaN", "face": "(0001)", "contact": "Rh2Sn"}, "name": "Rh₂Sn on GaN(0001)", "semiconductor": "GaN", "semiconductor_face": "(0001)", "contact": "Rh2Sn", "contact_structure": "relaxed from COD 1522864", "contact_space_group": "Pnma", "spin": "none, so any magnetic order is left out", "terminating_element": null, "segregated_element": null, "method": "Periodic cells of alternating semiconductor and contact, each with two interfaces and its own orientation of the contact, which takes the strain. The learned potential PET-MAD chose each cell's endings and arrangement. Our DFT code then relaxed all but the semiconductor's middle in r²SCAN (PAW, 480 eV). A barrier joins r²SCAN's Fermi level to the bulk's HSE06 band edges through the electrostatic potential in that middle, with spin–orbit coupling in the valence edge. It is the named face's, and the interface energy is the mean of that face's and the opposite one's. The interface energy is against the bulk semiconductor and the strained contact, whose strain energy is the learned potential's, at the chemical potentials given, and against the pure element for any added atoms. A relaxation has settled once its forces are under 0.12 eV/Å and the next step promises under 0.03 eV, or once they are under 0.35 eV/Å and two steps have gained under 0.03 eV.", "check_against_measurements": {"summary": "This method failed its comparison with measurements on such contacts. Against published electron barriers of 13 contacts on GaN and AlN, it was 1.16 eV off (root mean square), though studies of n-type and p-type layers differ by more than that among themselves. Within one study, the difference between two contacts was 1.00 eV off, which is worse than the 0.42 eV of predicting none. AlGaN₂, BN, most compounds and interface energies are unchecked. That comparison came before the search was made to favour stoichiometric faces, and a rerun of most of its cases was still worse than predicting none. The calculated gaps of GaN and AlN are 3.15 and 5.61 eV, against a measured 3.43 (Liu et al., MRS Proceedings) and 6.02 (Physical Review B 82, 075208, 2010). So these values are this method's, and aren't known to be a real contact's.", "properties": {}}, "notes": ["on this polar face the barrier is rough, as the potential's slope in the semiconductor's middle is followed in a straight line to the face", "every interface is clean and at 0 K; the search lets the outer 3 to 4 Å of each crystal mix, which for a reactive metal can take up most or all of the contact, as that may be only 11 Å thick", "the search is short and can miss the lowest arrangement, and the barriers have no image lowering or band bending", "the k-mesh is shifted to leave out the zone's centre, so states at a band's very edge aren't sampled; a negative barrier means that the Fermi level lies in the band, and its size is rough", "VASP supplied the band edges' small steps from the k-mesh to the true extrema, and the spin–orbit shift", "the search could add or remove outer atoms, so the element that meets the contact needn't be the one that usually ends this face"], "electron_barrier_eV": 1.28, "hole_barrier_eV": 1.87, "hse06_band_gap_eV": 3.15, "interface_energy_J_per_m2": 1.3, "values_are": "means over the cells", "cells_without_a_result": 0, "barrier_standard_error_eV": 0.3, "barrier_standard_error_is": "from these cells' scatter", "chemical_potentials_against_the_elements_eV": {"Ga": -0.65, "N": -0.65, "Rh": -0.31, "Sn": -0.62}, "cells": [{"contact_face": "(001)", "contact_strains_percent": [0.6, -0.4], "area_angstrom2": 70.4, "formula": "Ga73N64Rh47Sn24", "electron_barrier_eV": 0.98, "hole_barrier_eV": 2.17, "interface_energy_J_per_m2": 1.38, "rough_electron_barrier_at_the_opposite_face_eV": 0.32, "k_mesh": [6, 2, 1], "largest_force_eV_per_angstrom": 0.112, "relaxation_settled": true, "thickest_mixed_layer_angstrom": 0.0, "contact_atoms": 71, "contact_atoms_over_3.6_angstrom_from_the_semiconductors": 52, "structure_from_the_learned_potential": {"lattice_angstrom": [[0.0, 5.523, 0.0], [-12.754, 0.0, 0.0], [-0.399, 2.212, 39.58]], "species": ["Sn", "Sn", "Rh", "Rh", "Sn", "Rh", "Rh", "Sn", "Sn", "Sn", "Rh", "Rh", "Rh", "Rh", "Rh", "Rh", "Rh", "Ga", "Ga", "Ga", "Ga", "Ga", "Ga", "Ga", "Ga", "N", "N", "N", "N", "N", "N", "N", "N", "Ga", "Ga", "Ga", "Ga", "Ga", "Ga", "Ga", "Ga", "N", "N", "N", "N", "N", "N", "N", "N", "Ga", "Ga", "Ga", "Ga", "Ga", "Ga", "Ga", "Ga", "N", "N", "N", "N", "N", "N", "N", "N", "Ga", "Ga", "Ga", "Ga", "Ga", "Ga", "Ga", "Ga", "N", "N", "N", "N", "N", "N", "N", "N", "Ga", "Ga", "Ga", "Ga", "Ga", "Ga", "Ga", "Ga", "N", "N", "N", "N", "N", "N", "N", "N", "Ga", "Ga", "Ga", "Ga", "Ga", "Ga", "Ga", "Ga", "N", "N", "N", "N", "N", "N", "N", "N", "Ga", "Ga", "Ga", "Ga", "Ga", "Ga", "Ga", "Ga", "N", "N", "N", "N", "N", "N", "N", "Ga", "N", "Ga", "Ga", "Ga", "Ga", "Ga", "Ga", "Ga", "N", "Ga", "N", "N", "N", "N", "N", "N", "Ga", "N", "Ga", "Ga", "Ga", "Ga", "Ga", "Ga", "Ga", "Rh", "Sn", "Sn", "Sn", "Rh", "Rh", "Rh", "Rh", "Rh", "Sn", "Sn", "Sn", "Rh", "Rh", "Rh", "Rh", "Rh", "Rh", "Sn", "Sn", "Sn", "Rh", "Rh", "Rh", "Rh", "Rh", "Rh", "Sn", "Sn", "Sn", "Rh", "Rh", "Rh", "Rh", "Rh", "Rh", "Sn", "Sn", "Sn", "Rh", "Rh", "Rh", "Rh", "Rh", "Rh", "Sn", "Sn", "Sn", "Rh", "Rh", "Rh", "Rh", "Rh", "Rh"], "cartesian_positions_angstrom": [[-8.998, 4.582, -14.349], [-0.849, 4.513, -14.33], [-9.222, 1.736, -14.332], [-0.57, 1.656, -14.328], [-4.899, 4.418, -14.121], [-4.956, 1.511, -14.168], [-11.301, 4.91, -13.134], [-2.683, 1.988, -12.955], [-7.166, 2.147, -12.851], [-11.287, 2.056, -12.792], [-0.634, 3.362, -11.801], [-9.301, 3.426, -11.764], [-9.159, 0.542, -11.73], [-3.276, 5.192, -11.699], [-6.147, -0.043, -11.682], [-4.862, 2.786, -11.636], [-0.535, 0.515, -11.638], [-11.202, 4.775, -10.474], [-3.257, 1.632, -10.134], [-7.904, 4.653, -10.128], [-6.216, 1.665, -9.99], [-1.64, 4.617, -9.981], [-4.796, 4.481, -9.934], [-9.447, 1.967, -9.908], [-0.147, 1.994, -9.894], [-11.168, 4.628, -8.297], [-3.172, 1.812, -8.159], [-7.959, 4.596, -8.152], [-6.381, 1.82, -8.089], [-1.599, 4.594, -8.067], [-9.564, 1.865, -8.043], [-4.779, 4.587, -8.03], [-12.745, 1.869, -8.03], [-9.59, 5.5, -7.519], [-12.713, 5.51, -7.487], [-11.155, 2.843, -7.47], [-4.763, 2.731, -7.439], [-7.951, 2.784, -7.432], [-6.396, 5.5, -7.422], [-1.62, 2.759, -7.418], [-3.18, -0.002, -7.419], [-9.569, -0.004, -5.556], [-11.157, 2.782, -5.528], [-6.382, -0.004, -5.498], [-7.963, 2.765, -5.507], [-3.186, 0.001, -5.495], [-4.777, 2.748, -5.511], [0.011, -0.001, -5.536], [-1.602, 2.76, -5.497], [-11.154, 4.612, -4.857], [0.009, 1.842, -4.869], [-7.984, 4.606, -4.856], [-9.568, 1.839, -4.875], [-4.782, 4.596, -4.854], [-6.376, 1.838, -4.85], [-1.582, 4.608, -4.857], [-3.187, 1.838, -4.841], [-11.16, 4.602, -2.917], [0.0, 1.841, -2.917], [-7.971, 4.602, -2.917], [-9.565, 1.841, -2.917], [-4.783, 4.602, -2.917], [-6.377, 1.841, -2.917], [-1.594, 4.602, -2.917], [-3.188, 1.841, -2.917], [-9.565, 0.0, -2.277], [-11.16, 2.761, -2.277], [-6.377, 0.0, -2.277], [-7.971, 2.761, -2.277], [-3.188, 0.0, -2.277], [-4.783, 2.761, -2.277], [0.0, 0.0, -2.277], [-1.594, 2.761, -2.277], [-9.565, 0.0, -0.32], [-11.16, 2.761, -0.32], [-6.377, 0.0, -0.32], [-7.971, 2.761, -0.32], [-3.188, 0.0, -0.32], [-4.783, 2.761, -0.32], [0.0, 0.0, -0.32], [-1.594, 2.761, -0.32], [-11.16, 4.602, 0.32], [0.0, 1.841, 0.32], [-7.971, 4.602, 0.32], [-9.565, 1.841, 0.32], [-4.783, 4.602, 0.32], [-6.377, 1.841, 0.32], [-1.594, 4.602, 0.32], [-3.188, 1.841, 0.32], [-11.16, 4.602, 2.277], [0.0, 1.841, 2.277], [-7.971, 4.602, 2.277], [-9.565, 1.841, 2.277], [-4.783, 4.602, 2.277], [-6.377, 1.841, 2.277], [-1.594, 4.602, 2.277], [-3.188, 1.841, 2.277], [-9.565, 0.0, 2.917], [-11.16, 2.761, 2.917], [-6.377, 0.0, 2.917], [-7.971, 2.761, 2.917], [-3.188, 0.0, 2.917], [-4.783, 2.761, 2.917], [0.0, 0.0, 2.917], [-1.594, 2.761, 2.917], [-9.566, -0.001, 4.884], [-11.159, 2.763, 4.894], [-6.382, -0.001, 4.873], [-7.974, 2.763, 4.894], [-3.19, 0.003, 4.874], [-4.787, 2.757, 4.871], [0.003, -0.001, 4.873], [-1.593, 2.757, 4.871], [-11.162, 4.611, 5.511], [-0.006, 1.834, 5.503], [-7.97, 4.611, 5.511], [-9.566, 1.834, 5.512], [-4.787, 4.6, 5.484], [-6.373, 1.834, 5.503], [-1.591, 4.6, 5.484], [-3.189, 1.847, 5.498], [-4.789, 4.596, 7.432], [-1.592, 4.596, 7.433], [-7.967, 4.619, 7.491], [-11.169, 4.619, 7.49], [-3.191, 1.855, 7.464], [-0.014, 1.827, 7.474], [-6.367, 1.827, 7.474], [-9.568, 5.494, 8.136], [-9.568, 1.824, 7.504], [-3.191, 5.512, 8.031], [-11.184, 2.771, 8.043], [-1.594, 2.782, 8.083], [-7.952, 2.77, 8.044], [-4.788, 2.782, 8.083], [-6.343, -0.014, 8.125], [-0.039, -0.013, 8.125], [-3.193, 0.011, 9.943], [-9.572, 1.904, 10.437], [-7.949, 2.764, 10.006], [-11.193, 2.766, 10.005], [-1.588, 2.785, 10.073], [-4.799, 2.785, 10.073], [-6.268, 5.484, 10.096], [-0.118, 5.485, 10.097], [-3.193, 1.823, 10.503], [-9.57, 5.513, 10.202], [-0.032, 1.807, 10.649], [-6.355, 1.806, 10.647], [-1.752, 4.602, 10.898], [-4.635, 4.602, 10.902], [-11.386, 4.519, 10.85], [-7.755, 4.52, 10.848], [-9.57, -0.153, 12.374], [-3.194, 4.718, 13.076], [-3.193, 1.907, 13.221], [-7.303, 1.939, 13.189], [-11.833, 1.934, 13.189], [-11.633, 4.659, 13.4], [-7.504, 4.66, 13.395], [-9.565, 1.205, 14.411], [-1.107, 1.031, 14.58], [-5.278, 1.036, 14.583], [-5.23, 3.944, 14.704], [-1.156, 3.941, 14.7], [-9.567, 3.95, 14.886], [-11.763, 2.654, 15.767], [-7.374, 2.655, 15.77], [-3.192, 2.599, 15.811], [-3.193, 5.343, 16.115], [-11.69, -0.118, 16.143], [-7.444, -0.117, 16.142], [-5.31, 1.151, 17.2], [-9.568, 1.154, 17.131], [-1.075, 1.152, 17.195], [-5.317, 3.808, 17.391], [-9.569, 3.792, 17.468], [-1.067, 3.81, 17.385], [-7.456, 1.889, 18.537], [-11.683, 1.884, 18.532], [-3.192, 1.897, 18.566], [-7.427, 4.551, 18.766], [-11.709, 4.541, 18.771], [-3.194, 4.552, 18.75], [-5.313, 0.332, 19.815], [-9.569, 0.295, 19.787], [-1.072, 0.303, 19.8], [-5.317, 3.084, 20.162], [-9.555, 3.042, 20.164], [-1.079, 3.054, 20.144], [-7.413, 1.788, 21.208], [-11.699, 1.766, 21.188], [-3.218, 1.79, 21.228], [-7.398, 4.678, 21.405], [-11.698, 4.652, 21.427], [-3.228, 4.672, 21.386], [-5.32, 1.035, 22.67], [-9.55, 1.04, 22.564], [-1.082, 1.039, 22.581], [-5.309, 3.883, 22.786], [-9.534, 3.901, 22.683], [-1.106, 3.893, 22.689], [-7.44, 2.585, 23.857], [-11.68, 2.639, 23.78], [-3.203, 2.559, 23.898], [-7.382, 5.368, 24.199], [-11.69, 5.452, 24.151], [-3.256, 5.338, 24.18]]}, "structure_relaxed_in_r2scan": {"lattice_angstrom": [[0.0, 5.523, 0.0], [-12.754, 0.0, 0.0], [-0.461, 2.291, 39.653]], "species": ["Sn", "Sn", "Rh", "Rh", "Sn", "Rh", "Rh", "Sn", "Sn", "Sn", "Rh", "Rh", "Rh", "Rh", "Rh", "Rh", "Rh", "Ga", "Ga", "Ga", "Ga", "Ga", "Ga", "Ga", "Ga", "N", "N", "N", "N", "N", "N", "N", "N", "Ga", "Ga", "Ga", "Ga", "Ga", "Ga", "Ga", "Ga", "N", "N", "N", "N", "N", "N", "N", "N", "Ga", "Ga", "Ga", "Ga", "Ga", "Ga", "Ga", "Ga", "N", "N", "N", "N", "N", "N", "N", "N", "Ga", "Ga", "Ga", "Ga", "Ga", "Ga", "Ga", "Ga", "N", "N", "N", "N", "N", "N", "N", "N", "Ga", "Ga", "Ga", "Ga", "Ga", "Ga", "Ga", "Ga", "N", "N", "N", "N", "N", "N", "N", "N", "Ga", "Ga", "Ga", "Ga", "Ga", "Ga", "Ga", "Ga", "N", "N", "N", "N", "N", "N", "N", "N", "Ga", "Ga", "Ga", "Ga", "Ga", "Ga", "Ga", "Ga", "N", "N", "N", "N", "N", "N", "N", "Ga", "N", "Ga", "Ga", "Ga", "Ga", "Ga", "Ga", "Ga", "N", "Ga", "N", "N", "N", "N", "N", "N", "Ga", "N", "Ga", "Ga", "Ga", "Ga", "Ga", "Ga", "Ga", "Rh", "Sn", "Sn", "Sn", "Rh", "Rh", "Rh", "Rh", "Rh", "Sn", "Sn", "Sn", "Rh", "Rh", "Rh", "Rh", "Rh", "Rh", "Sn", "Sn", "Sn", "Rh", "Rh", "Rh", "Rh", "Rh", "Rh", "Sn", "Sn", "Sn", "Rh", "Rh", "Rh", "Rh", "Rh", "Rh", "Sn", "Sn", "Sn", "Rh", "Rh", "Rh", "Rh", "Rh", "Rh", "Sn", "Sn", "Sn", "Rh", "Rh", "Rh", "Rh", "Rh", "Rh"], "cartesian_positions_angstrom": [[-8.934, 4.458, -14.402], [-0.768, 4.447, -14.392], [-9.178, 1.593, -14.317], [-0.521, 1.577, -14.31], [-4.853, 4.327, -14.133], [-4.842, 1.404, -14.132], [-11.22, 4.879, -13.193], [-2.599, 2.021, -12.9], [-7.104, 2.042, -12.906], [-11.22, 2.043, -12.801], [-0.517, 3.388, -11.823], [-9.211, 3.412, -11.796], [-9.172, 0.505, -11.664], [-3.33, 5.291, -11.658], [-6.157, -0.081, -11.645], [-4.849, 2.775, -11.623], [-0.426, 0.501, -11.628], [-11.183, 4.762, -10.526], [-3.333, 1.626, -10.091], [-7.903, 4.637, -10.105], [-6.278, 1.677, -10.028], [-1.639, 4.635, -10.041], [-4.794, 4.452, -9.928], [-9.445, 1.994, -9.918], [-0.148, 2.015, -9.912], [-11.167, 4.63, -8.262], [-3.189, 1.819, -8.128], [-7.965, 4.602, -8.121], [-6.395, 1.825, -8.091], [-1.606, 4.601, -8.088], [-9.574, 1.872, -8.032], [-4.786, 4.587, -8.015], [-12.757, 1.874, -8.026], [-9.598, 5.508, -7.523], [-12.723, 5.513, -7.509], [-11.165, 2.845, -7.472], [-4.784, 2.734, -7.441], [-7.965, 2.785, -7.433], [-6.4, 5.507, -7.429], [-1.62, 2.773, -7.433], [-3.18, -0.008, -7.429], [-9.573, -0.0, -5.543], [-11.162, 2.782, -5.516], [-6.384, -0.002, -5.491], [-7.967, 2.766, -5.496], [-3.188, -0.0, -5.492], [-4.784, 2.748, -5.502], [0.004, 0.0, -5.535], [-1.608, 2.763, -5.497], [-11.16, 4.614, -4.867], [0.003, 1.842, -4.88], [-7.988, 4.609, -4.864], [-9.574, 1.84, -4.881], [-4.786, 4.597, -4.863], [-6.382, 1.838, -4.856], [-1.584, 4.608, -4.865], [-3.19, 1.838, -4.852], [-11.16, 4.602, -2.917], [0.0, 1.841, -2.917], [-7.971, 4.602, -2.917], [-9.565, 1.841, -2.917], [-4.783, 4.602, -2.917], [-6.377, 1.841, -2.917], [-1.594, 4.602, -2.917], [-3.188, 1.841, -2.917], [-9.565, 0.0, -2.277], [-11.16, 2.761, -2.277], [-6.377, 0.0, -2.277], [-7.971, 2.761, -2.277], [-3.188, 0.0, -2.277], [-4.783, 2.761, -2.277], [0.0, 0.0, -2.277], [-1.594, 2.761, -2.277], [-9.565, 0.0, -0.32], [-11.16, 2.761, -0.32], [-6.377, 0.0, -0.32], [-7.971, 2.761, -0.32], [-3.188, 0.0, -0.32], [-4.783, 2.761, -0.32], [0.0, 0.0, -0.32], [-1.594, 2.761, -0.32], [-11.16, 4.602, 0.32], [0.0, 1.841, 0.32], [-7.971, 4.602, 0.32], [-9.565, 1.841, 0.32], [-4.783, 4.602, 0.32], [-6.377, 1.841, 0.32], [-1.594, 4.602, 0.32], [-3.188, 1.841, 0.32], [-11.16, 4.602, 2.277], [0.0, 1.841, 2.277], [-7.971, 4.602, 2.277], [-9.565, 1.841, 2.277], [-4.783, 4.602, 2.277], [-6.377, 1.841, 2.277], [-1.594, 4.602, 2.277], [-3.188, 1.841, 2.277], [-9.565, 0.0, 2.917], [-11.16, 2.761, 2.917], [-6.377, 0.0, 2.917], [-7.971, 2.761, 2.917], [-3.188, 0.0, 2.917], [-4.783, 2.761, 2.917], [0.0, 0.0, 2.917], [-1.594, 2.761, 2.917], [-9.566, 0.001, 4.872], [-11.16, 2.764, 4.88], [-6.38, 0.002, 4.863], [-7.971, 2.764, 4.88], [-3.189, 0.004, 4.865], [-4.785, 2.76, 4.861], [0.002, 0.002, 4.863], [-1.593, 2.76, 4.861], [-11.164, 4.612, 5.514], [-0.008, 1.837, 5.511], [-7.968, 4.612, 5.514], [-9.566, 1.838, 5.514], [-4.786, 4.601, 5.495], [-6.37, 1.837, 5.512], [-1.592, 4.601, 5.495], [-3.189, 1.85, 5.507], [-4.787, 4.601, 7.431], [-1.592, 4.601, 7.43], [-7.962, 4.622, 7.474], [-11.17, 4.622, 7.474], [-3.19, 1.864, 7.454], [-0.013, 1.833, 7.465], [-6.366, 1.833, 7.466], [-9.566, 5.498, 8.13], [-9.566, 1.831, 7.482], [-3.189, 5.523, 8.052], [-11.181, 2.774, 8.056], [-1.594, 2.783, 8.108], [-7.951, 2.774, 8.056], [-4.784, 2.783, 8.108], [-6.341, -0.008, 8.14], [-0.038, -0.009, 8.14], [-3.19, 0.028, 9.948], [-9.566, 1.887, 10.443], [-7.952, 2.775, 10.003], [-11.181, 2.775, 10.002], [-1.584, 2.791, 10.07], [-4.795, 2.791, 10.071], [-6.278, 5.496, 10.097], [-0.101, 5.496, 10.095], [-3.19, 1.837, 10.584], [-9.566, 5.501, 10.146], [-0.023, 1.821, 10.677], [-6.357, 1.821, 10.678], [-1.748, 4.607, 10.901], [-4.631, 4.607, 10.902], [-11.35, 4.542, 10.85], [-7.783, 4.542, 10.852], [-9.566, -0.105, 12.444], [-3.193, 4.682, 13.094], [-3.192, 1.834, 13.241], [-7.3, 1.93, 13.198], [-11.836, 1.932, 13.193], [-11.64, 4.669, 13.397], [-7.494, 4.665, 13.402], [-9.568, 1.201, 14.486], [-1.085, 0.996, 14.612], [-5.297, 0.997, 14.616], [-5.22, 3.915, 14.727], [-1.162, 3.915, 14.72], [-9.568, 3.938, 14.907], [-11.774, 2.642, 15.742], [-7.361, 2.642, 15.752], [-3.19, 2.572, 15.801], [-3.193, 5.327, 16.182], [-11.683, -0.121, 16.196], [-7.448, -0.124, 16.201], [-5.307, 1.143, 17.219], [-9.564, 1.14, 17.183], [-1.075, 1.142, 17.212], [-5.318, 3.802, 17.444], [-9.558, 3.762, 17.496], [-1.069, 3.799, 17.43], [-7.439, 1.887, 18.569], [-11.694, 1.89, 18.56], [-3.19, 1.886, 18.586], [-7.431, 4.545, 18.82], [-11.697, 4.542, 18.801], [-3.194, 4.535, 18.815], [-5.308, 0.323, 19.826], [-9.569, 0.304, 19.793], [-1.068, 0.298, 19.799], [-5.318, 3.073, 20.246], [-9.548, 3.048, 20.222], [-1.075, 3.05, 20.207], [-7.423, 1.779, 21.24], [-11.69, 1.766, 21.208], [-3.207, 1.782, 21.25], [-7.41, 4.672, 21.463], [-11.691, 4.656, 21.459], [-3.217, 4.667, 21.46], [-5.317, 1.018, 22.689], [-9.554, 1.014, 22.597], [-1.075, 1.008, 22.594], [-5.312, 3.876, 22.868], [-9.54, 3.881, 22.759], [-1.089, 3.878, 22.757], [-7.431, 2.575, 23.873], [-11.694, 2.63, 23.764], [-3.192, 2.567, 23.879], [-7.363, 5.368, 24.274], [-11.692, 5.467, 24.212], [-3.261, 5.36, 24.272]]}}, {"contact_face": "(011)", "contact_strains_percent": [5.2, -0.4], "area_angstrom2": 52.8, "formula": "Ga60N53Rh32Sn16", "electron_barrier_eV": 1.59, "hole_barrier_eV": 1.57, "interface_energy_J_per_m2": 1.23, "rough_electron_barrier_at_the_opposite_face_eV": 0.68, "k_mesh": [6, 4, 1], "largest_force_eV_per_angstrom": 0.084, "relaxation_settled": true, "thickest_mixed_layer_angstrom": 0.0, "contact_atoms": 48, "contact_atoms_over_3.6_angstrom_from_the_semiconductors": 32, "structure_from_the_learned_potential": {"lattice_angstrom": [[0.0, 5.523, 0.0], [-9.565, 0.0, 0.0], [-2.848, -1.012, 40.454]], "species": ["Rh", "Rh", "Sn", "Sn", "Sn", "Sn", "Rh", "Rh", "Rh", "Rh", "Rh", "Rh", "Ga", "Ga", "Ga", "Ga", "Ga", "Ga", "N", "N", "N", "N", "N", "N", "Ga", "Ga", "Ga", "Ga", "Ga", "Ga", "N", "N", "N", "N", "N", "N", "Ga", "Ga", "Ga", "Ga", "Ga", "Ga", "N", "N", "N", "N", "N", "N", "Ga", "Ga", "Ga", "Ga", "Ga", "Ga", "N", "N", "N", "N", "N", "N", "Ga", "Ga", "Ga", "Ga", "Ga", "Ga", "N", "N", "N", "N", "N", "N", "Ga", "Ga", "Ga", "Ga", "Ga", "Ga", "N", "N", "N", "N", "N", "N", "Ga", "Ga", "Ga", "Ga", "Ga", "Ga", "N", "N", "N", "N", "N", "N", "Ga", "Ga", "Ga", "Ga", "Ga", "Ga", "N", "N", "N", "N", "Ga", "N", "N", "Ga", "Ga", "Ga", "Ga", "Ga", "N", "N", "N", "N", "N", "Ga", "Ga", "Ga", "Ga", "Ga", "Ga", "Rh", "Rh", "Sn", "Sn", "Sn", "Sn", "Rh", "Rh", "Rh", "Rh", "Rh", "Rh", "Rh", "Rh", "Sn", "Sn", "Sn", "Sn", "Rh", "Rh", "Rh", "Rh", "Rh", "Rh", "Rh", "Rh", "Sn", "Sn", "Sn", "Sn", "Rh", "Rh", "Rh", "Rh", "Rh", "Rh"], "cartesian_positions_angstrom": [[-0.028, 4.663, -16.764], [-4.805, 3.594, -16.76], [-9.53, 1.77, -16.51], [-4.766, 0.963, -16.505], [-2.389, 4.075, -15.592], [-7.172, 4.177, -15.615], [-6.134, 2.193, -14.314], [-1.34, 0.556, -14.324], [-9.534, 3.434, -14.285], [-8.236, 0.604, -14.293], [-4.758, 4.815, -14.276], [-3.474, 2.118, -14.286], [-1.574, 2.542, -12.707], [-6.347, 0.196, -12.695], [-7.973, 2.56, -12.672], [-3.19, 0.175, -12.672], [-0.002, 5.187, -12.539], [-4.789, 3.066, -12.523], [-1.596, 2.737, -10.746], [-6.374, 0.024, -10.733], [-7.96, 2.741, -10.725], [-3.179, 0.02, -10.72], [0.003, 5.481, -10.658], [-4.78, 2.803, -10.637], [0.002, 1.828, -10.063], [-7.94, 4.584, -10.053], [-1.613, 4.575, -10.052], [-3.178, 1.852, -10.037], [-6.376, 1.849, -10.031], [-4.779, 4.657, -10.026], [0.002, 1.838, -8.125], [-7.958, 4.596, -8.117], [-1.6, 4.594, -8.116], [-3.184, 1.843, -8.105], [-6.374, 1.842, -8.101], [-4.78, 4.618, -8.098], [-9.562, 5.517, -7.469], [-4.779, 2.769, -7.453], [-7.972, 2.76, -7.452], [-1.589, 2.758, -7.45], [-3.182, 0.005, -7.444], [-6.377, 0.004, -7.441], [-6.377, 0.001, -5.507], [-7.972, 2.761, -5.514], [-3.185, 0.001, -5.509], [-4.781, 2.763, -5.514], [0.001, -0.001, -5.524], [-1.591, 2.76, -5.513], [-7.972, 4.602, -4.862], [0.002, 1.838, -4.863], [-4.781, 4.604, -4.86], [-6.375, 1.844, -4.861], [-1.59, 4.602, -4.863], [-3.187, 1.843, -4.861], [-7.971, 4.602, -2.917], [0.0, 1.841, -2.917], [-4.783, 4.602, -2.917], [-6.377, 1.841, -2.917], [-1.594, 4.602, -2.917], [-3.188, 1.841, -2.917], [-6.377, 0.0, -2.277], [-7.971, 2.761, -2.277], [-3.188, 0.0, -2.277], [-4.783, 2.761, -2.277], [0.0, 0.0, -2.277], [-1.594, 2.761, -2.277], [-6.377, 0.0, -0.32], [-7.971, 2.761, -0.32], [-3.188, 0.0, -0.32], [-4.783, 2.761, -0.32], [0.0, 0.0, -0.32], [-1.594, 2.761, -0.32], [-7.971, 4.602, 0.32], [0.0, 1.841, 0.32], [-4.783, 4.602, 0.32], [-6.377, 1.841, 0.32], [-1.594, 4.602, 0.32], [-3.188, 1.841, 0.32], [-7.971, 4.602, 2.277], [0.0, 1.841, 2.277], [-4.783, 4.602, 2.277], [-6.377, 1.841, 2.277], [-1.594, 4.602, 2.277], [-3.188, 1.841, 2.277], [-6.377, 0.0, 2.917], [-7.971, 2.761, 2.917], [-3.188, 0.0, 2.917], [-4.783, 2.761, 2.917], [0.0, 0.0, 2.917], [-1.594, 2.761, 2.917], [-6.377, -0.001, 4.875], [-7.975, 2.759, 4.875], [-3.191, -0.001, 4.877], [-4.777, 2.758, 4.88], [-0.005, -0.0, 4.874], [-1.596, 2.764, 4.875], [-7.975, 4.603, 5.496], [-0.009, 1.84, 5.503], [-4.782, 4.6, 5.509], [-6.377, 1.843, 5.503], [-1.598, 4.604, 5.507], [-3.179, 1.838, 5.51], [-7.981, 4.599, 7.452], [-6.379, 1.849, 7.461], [-4.787, 4.594, 7.47], [-3.162, 1.834, 7.477], [-1.589, 2.78, 8.163], [-9.584, 1.836, 7.465], [-1.604, 4.618, 7.47], [-6.39, 0.001, 8.075], [-4.759, 2.743, 8.078], [-7.992, 2.761, 8.068], [-9.559, 5.519, 8.103], [-3.208, 0.0, 8.122], [-6.409, 0.023, 10.017], [-4.726, 2.68, 10.03], [-8.064, 2.739, 10.026], [-9.578, -0.059, 10.084], [-3.232, 5.413, 10.11], [-6.417, 1.911, 10.637], [-1.616, 4.3, 10.494], [-4.891, 4.499, 10.723], [-9.659, 1.817, 10.676], [-7.93, 4.561, 10.807], [-3.252, 1.688, 10.894], [-1.612, 2.625, 12.5], [-6.378, 3.6, 12.803], [-6.025, 0.743, 13.073], [-1.222, -0.022, 13.012], [-3.859, 3.492, 13.852], [-8.714, 2.758, 13.841], [-3.547, 0.835, 13.992], [-8.354, -0.102, 14.008], [-1.442, 4.141, 15.176], [-6.195, 2.086, 15.267], [-0.985, 1.445, 15.277], [-5.726, 4.804, 15.336], [-3.626, 2.727, 16.414], [-8.383, 3.515, 16.404], [-8.12, 0.657, 16.52], [-3.338, 0.071, 16.512], [-1.126, 2.784, 17.606], [-5.912, 3.473, 17.656], [-0.882, -0.083, 17.663], [-5.648, 0.807, 17.724], [-3.492, 4.261, 18.85], [-8.271, 1.995, 18.846], [-7.881, 4.763, 18.959], [-3.077, 1.493, 18.952], [-5.712, 2.704, 20.134], [-0.922, 3.535, 20.097], [-0.642, 0.643, 20.169], [-5.425, 0.074, 20.212], [-3.246, 2.817, 21.257], [-8.041, 3.43, 21.264], [-2.952, -0.018, 21.396], [-7.751, 0.742, 21.404], [-5.603, 4.314, 22.518], [-0.817, 1.925, 22.491], [-0.384, 4.742, 22.701], [-5.15, 1.502, 22.714]]}, "structure_relaxed_in_r2scan": {"lattice_angstrom": [[0.0, 5.523, 0.0], [-9.565, 0.0, 0.0], [-2.828, -0.995, 40.447]], "species": ["Rh", "Rh", "Sn", "Sn", "Sn", "Sn", "Rh", "Rh", "Rh", "Rh", "Rh", "Rh", "Ga", "Ga", "Ga", "Ga", "Ga", "Ga", "N", "N", "N", "N", "N", "N", "Ga", "Ga", "Ga", "Ga", "Ga", "Ga", "N", "N", "N", "N", "N", "N", "Ga", "Ga", "Ga", "Ga", "Ga", "Ga", "N", "N", "N", "N", "N", "N", "Ga", "Ga", "Ga", "Ga", "Ga", "Ga", "N", "N", "N", "N", "N", "N", "Ga", "Ga", "Ga", "Ga", "Ga", "Ga", "N", "N", "N", "N", "N", "N", "Ga", "Ga", "Ga", "Ga", "Ga", "Ga", "N", "N", "N", "N", "N", "N", "Ga", "Ga", "Ga", "Ga", "Ga", "Ga", "N", "N", "N", "N", "N", "N", "Ga", "Ga", "Ga", "Ga", "Ga", "Ga", "N", "N", "N", "N", "Ga", "N", "N", "Ga", "Ga", "Ga", "Ga", "Ga", "N", "N", "N", "N", "N", "Ga", "Ga", "Ga", "Ga", "Ga", "Ga", "Rh", "Rh", "Sn", "Sn", "Sn", "Sn", "Rh", "Rh", "Rh", "Rh", "Rh", "Rh", "Rh", "Rh", "Sn", "Sn", "Sn", "Sn", "Rh", "Rh", "Rh", "Rh", "Rh", "Rh", "Rh", "Rh", "Sn", "Sn", "Sn", "Sn", "Rh", "Rh", "Rh", "Rh", "Rh", "Rh"], "cartesian_positions_angstrom": [[-0.062, 4.614, -16.782], [-4.836, 3.623, -16.764], [-9.597, 1.738, -16.511], [-4.826, 0.979, -16.494], [-2.426, 4.137, -15.586], [-7.212, 4.107, -15.604], [-6.115, 2.184, -14.277], [-1.322, 0.553, -14.283], [-9.56, 3.404, -14.276], [-8.219, 0.56, -14.282], [-4.781, 4.837, -14.264], [-3.458, 2.163, -14.271], [-1.581, 2.526, -12.698], [-6.352, 0.213, -12.684], [-7.973, 2.54, -12.692], [-3.19, 0.199, -12.69], [0.005, 5.154, -12.544], [-4.785, 3.094, -12.525], [-1.6, 2.737, -10.725], [-6.377, 0.029, -10.71], [-7.962, 2.738, -10.72], [-3.183, 0.027, -10.711], [0.004, 5.478, -10.646], [-4.781, 2.81, -10.622], [0.002, 1.826, -10.074], [-7.944, 4.583, -10.06], [-1.616, 4.582, -10.063], [-3.185, 1.855, -10.041], [-6.376, 1.857, -10.038], [-4.78, 4.661, -10.033], [0.002, 1.837, -8.117], [-7.959, 4.594, -8.107], [-1.602, 4.594, -8.109], [-3.187, 1.843, -8.093], [-6.375, 1.844, -8.091], [-4.781, 4.62, -8.088], [-9.564, 5.514, -7.479], [-4.78, 2.77, -7.46], [-7.973, 2.757, -7.459], [-1.59, 2.757, -7.46], [-3.183, 0.004, -7.45], [-6.378, 0.004, -7.449], [-6.378, 0.001, -5.503], [-7.972, 2.76, -5.51], [-3.185, 0.001, -5.504], [-4.782, 2.764, -5.509], [0.001, -0.002, -5.522], [-1.591, 2.76, -5.51], [-7.973, 4.602, -4.868], [0.001, 1.837, -4.868], [-4.782, 4.604, -4.865], [-6.376, 1.843, -4.866], [-1.591, 4.602, -4.868], [-3.187, 1.843, -4.866], [-7.971, 4.602, -2.917], [0.0, 1.841, -2.917], [-4.783, 4.602, -2.917], [-6.377, 1.841, -2.917], [-1.594, 4.602, -2.917], [-3.188, 1.841, -2.917], [-6.377, 0.0, -2.277], [-7.971, 2.761, -2.277], [-3.188, 0.0, -2.277], [-4.783, 2.761, -2.277], [0.0, 0.0, -2.277], [-1.594, 2.761, -2.277], [-6.377, 0.0, -0.32], [-7.971, 2.761, -0.32], [-3.188, 0.0, -0.32], [-4.783, 2.761, -0.32], [0.0, 0.0, -0.32], [-1.594, 2.761, -0.32], [-7.971, 4.602, 0.32], [0.0, 1.841, 0.32], [-4.783, 4.602, 0.32], [-6.377, 1.841, 0.32], [-1.594, 4.602, 0.32], [-3.188, 1.841, 0.32], [-7.971, 4.602, 2.277], [0.0, 1.841, 2.277], [-4.783, 4.602, 2.277], [-6.377, 1.841, 2.277], [-1.594, 4.602, 2.277], [-3.188, 1.841, 2.277], [-6.377, 0.0, 2.917], [-7.971, 2.761, 2.917], [-3.188, 0.0, 2.917], [-4.783, 2.761, 2.917], [0.0, 0.0, 2.917], [-1.594, 2.761, 2.917], [-6.366, -0.003, 4.867], [-7.966, 2.757, 4.864], [-3.184, 0.004, 4.862], [-4.765, 2.757, 4.869], [0.006, 0.003, 4.857], [-1.588, 2.767, 4.863], [-7.968, 4.603, 5.498], [-0.003, 1.841, 5.511], [-4.767, 4.597, 5.516], [-6.364, 1.844, 5.507], [-1.589, 4.611, 5.507], [-3.166, 1.838, 5.528], [-7.966, 4.597, 7.441], [-6.356, 1.845, 7.456], [-4.761, 4.582, 7.467], [-3.138, 1.833, 7.485], [-1.567, 2.81, 8.184], [-9.569, 1.838, 7.458], [-1.585, 4.638, 7.439], [-6.366, -0.013, 8.066], [-4.731, 2.73, 8.111], [-7.976, 2.754, 8.07], [-9.546, 5.52, 8.113], [-3.184, -0.004, 8.15], [-6.38, -0.02, 9.992], [-4.707, 2.627, 10.061], [-8.044, 2.71, 10.016], [-9.567, -0.082, 10.09], [-3.201, 5.36, 10.122], [-6.408, 1.861, 10.623], [-1.592, 4.179, 10.452], [-4.877, 4.453, 10.757], [-9.633, 1.789, 10.738], [-7.898, 4.53, 10.797], [-3.327, 1.566, 11.089], [-1.555, 2.576, 12.568], [-6.39, 3.68, 12.822], [-6.161, 0.798, 13.066], [-1.294, -0.091, 12.972], [-3.85, 3.509, 13.816], [-8.698, 2.761, 13.873], [-3.642, 0.86, 13.802], [-8.475, -0.112, 14.051], [-1.468, 4.145, 15.186], [-6.312, 2.104, 15.292], [-0.999, 1.433, 15.302], [-5.675, 4.838, 15.312], [-3.653, 2.713, 16.375], [-8.481, 3.561, 16.463], [-8.155, 0.684, 16.55], [-3.334, 0.08, 16.441], [-1.178, 2.77, 17.608], [-5.938, 3.485, 17.618], [-0.905, -0.114, 17.679], [-5.632, 0.818, 17.696], [-3.585, 4.291, 18.811], [-8.35, 1.996, 18.87], [-7.84, 4.768, 18.946], [-3.069, 1.505, 18.923], [-5.743, 2.713, 20.116], [-0.96, 3.557, 20.097], [-0.669, 0.645, 20.179], [-5.451, 0.096, 20.198], [-3.281, 2.82, 21.226], [-8.069, 3.453, 21.254], [-2.976, -0.017, 21.38], [-7.759, 0.758, 21.399], [-5.663, 4.365, 22.49], [-0.877, 1.908, 22.465], [-0.394, 4.722, 22.722], [-5.164, 1.552, 22.718]]}}], "notes_on_the_results": {"known_limit": "This design's search didn't favour stoichiometric faces.", "notes": ["the chemical potentials given are in the middle of the range that the two crystals allow; the search could add or remove atoms at those, as if from a reservoir, and the interface energy includes what that gained; had the two crystals been their only source, with pure elements left over, the same cells would give about 2.0 J/m², or less if those elements reacted in turn"]}, "run_times": ["structure search with the learned potential PET-MAD, 2 runs (161 to 208 atoms): 781 to 1,154 s each on 16 vCPUs (AMD EPYC).", "r²SCAN relaxation in our DFT code, 2 runs (161 to 208 atoms): 310 to 509 s each on 16 vCPUs (AMD EPYC, Intel Xeon).", "r²SCAN single point in our DFT code (208 atoms): 596 s on 60 vCPUs (AMD EPYC).", "r²SCAN single point in our DFT code (161 atoms): 282 s on 16 vCPUs (AMD EPYC)."]}